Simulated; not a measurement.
{"formula": "Ba2Ag2Br", "space_group": "R-3m", "property": "relaxed structure and formation energy", "method": {"name": "r²SCAN+rVV10", "program": "dft"}, "notes": ["A learned potential took the relaxation's first steps, and DFT finished it. No distortion of lower symmetry was looked for, except any that an order of spins or orbitals brings, so the crystal may be unstable against one.", "The hull is built from a list of measured and predicted phases of these elements, in the same method. Most of those were relaxed by a learned potential and then loosely by DFT, which in a few left the potential's cell as it was.", "In our tests the cohesive energies of 22 transition metals missed by 0.4 eV per atom on average, and a compound carries its elements' errors in proportion.", "The states at the Fermi level are averaged over about 0.1 eV.", "The formation energy is relative to bcc Ba, fcc Ag and solid Br₂.", "Our list of phases has no other structure of this formula, so none was compared."], "structure": {"cell": {"a": 4.722, "c": 26.158}, "sites": [["Ba", "6c", 0, 0, 0.4172], ["Ag", "6c", 0, 0, 0.1687], ["Br", "3a", 0, 0, 0]], "relaxed_in": "r²SCAN+rVV10", "before_relaxation": {"source": "a calculated one from the Alexandria database", "space_group": "R-3m", "cell": {"a": 4.832, "c": 26.65}, "sites": [["Ba", "6c", 0, 0, 0.4188], ["Ag", "6c", 0, 0, 0.1682], ["Br", "3a", 0, 0, 0]]}}, "values": {"formation_energy_eV_per_atom": -0.93, "energy_above_hull_meV_per_atom": 12, "cohesive_energy_eV_per_atom": 3.38, "band_gap_eV": 0.0, "states_at_fermi_level_per_eV_per_atom": 0.7, "unenhanced_sommerfeld_coefficient_mJ_per_K2_per_mol_of_atoms": 1.66, "density_g_per_cm3": 5.62, "volume_Å3_per_atom": 33.67, "magnetic_order": "none", "dimensions_of_bonding": 3, "is_polar": false, "nearest_neighbours_Å": {"Ag–Ag": 2.73, "Ba–Ag": 3.45, "Ba–Br": 3.5}, "neighbours": {"Ba": "6 Ag (3 at 3.45 and 3 at 3.52 Å) and 3 Br at 3.50 Å", "Ag": "3 Ag at 2.73 Å and 6 Ba (3 at 3.45 and 3 at 3.52 Å)", "Br": "6 Ba at 3.50 Å [BrBa₆ octahedron, angles 85 to 95°]"}, "lowest_mixture_of_other_formulas": [{"formula": "BaAg", "space_group": "Pnma", "share_of_atoms": 0.4, "formation_energy_eV_per_atom": -0.242, "structure_is_from": "the Materials Project"}, {"formula": "BaAg2", "space_group": "Imma", "share_of_atoms": 0.3, "formation_energy_eV_per_atom": -0.259, "structure_is_from": "the Materials Project"}, {"formula": "BaBr2", "space_group": "Pnma", "share_of_atoms": 0.3, "formation_energy_eV_per_atom": -2.556, "structure_is_from": "the Materials Project"}], "energy_above_that_mixture_meV_per_atom": 12}, "notes_on_the_results": {"notes": ["Through its 3 Br, Ba shares edges with 3 Ba, and corners with 9 Ba (Ba–Br–Ba 85 to 180°). That count leaves out Ag.", "The relaxed crystal is itself among the listed phases, one from Alexandria.", "No lower state came from starting with parallel or opposed spins. The first, coarse run had moments, which died in the relaxation."], "on_the_method": {"known_error": "On compounds with a large volume per atom in our tests, it missed measured formation enthalpies by 0.06 eV per atom and volumes by 1.7% on average. Its competing phases and elements may have used any of our builds. Put on one zero, their energies agreed within 0.13 meV per atom in nine of ten, but about one magnetic run in fifty ended in another state."}}, "run_times": {"relaxation_and_ground_state": ["The learned potential PET-MAD, first guess at the structure, which DFT may not use (5 atoms): 9 s on 4 vCPUs (AMD EPYC).", "r²SCAN+rVV10 single point, 10 runs: from 5 s (5 atoms, 242 k-points, spin-polarised, light settings) to 37 s (10 atoms, 121 k-points, spin-polarised, light settings) on 4 vCPUs, summing to 2.7 min.", "r²SCAN+rVV10 single point, 2 runs (10 atoms, 128 k-points, spin-polarised, light settings): 7 to 8 s each on 16 vCPUs (AMD EPYC 9R45).", "r²SCAN+rVV10 relaxation, 2 runs (5 atoms): 18 s (578 k-points, 5 steps) and 40 s (256 k-points, spin-polarised, 6 steps) on 4 vCPUs.", "r²SCAN+rVV10 single point with band energies (5 atoms, 338 k-points, bands at 154 k-points): 33 s on 4 vCPUs (Intel Xeon Platinum 8259CL).", "Together these used 21 vCPU-minutes."]}}